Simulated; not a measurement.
{"series": "Ions by the loss of F from ZrFClₙ, in the gas", "what_changes": "the number of Cl ligands, n", "about": "These values are gathered from the members' own records, and the series may have further members that aren't given here. A pair of members is compared in the methods that have both. The methods disagree on it if two put it in opposite orders, each by more than any stated margin, and it's otherwise too close to tell if one is within that margin. Signs are counted likewise. A percentage is null where the mean size is within the margin. Agreement between methods doesn't show that they're right.", "quantities": [{"quantity": "the threshold at 0 K of dissociative attachment, with the electron on what is lost, in eV", "methods_and_checks": ["A threshold is the least energy that an electron has to bring for the parts at rest, with no barrier or resonance calculated, and a negative one means that the step gives out energy. Single points in PySCF, in a triple-zeta basis with diffuse functions (quadruple zeta for CCSD(T)), on ωB97X-D3(BJ) structures, with a shared spin–orbit shift and, unless the value is vertical, zero-point energy. A member may never have been made. Each ion has the lowest form that any start reached. Other isomers weren't searched for, and may lie lower. Thresholds of attachment aren't checked against measurements."], "members": [{"member": "e⁻ + ZrF → Zr + F⁻", "note": "The methods disagree on the spin of ZrF: the quartet is lower in PBE0-D3(BJ) and r²SCAN-D4, by up to 0.18 eV. The relaxed ZrF is taken as the doublet in every method. In the reference determinant of B2GP-PLYP-D3(BJ), ZrF is a mixture of spins (⟨S²⟩ is 0.92, against 0.75 for a pure doublet), which makes B2GP-PLYP-D3(BJ) less sure. Its own record has more doubts.", "ωB97M-V": 3.02, "PBE0-D3(BJ)": 3.06, "r²SCAN-D4": 3.21, "B2GP-PLYP-D3(BJ)": 2.95, "CCSD(T)": 3.09}, {"member": "e⁻ + ZrFCl → ZrCl + F⁻", "note": "The doublet of ZrCl lies too close to its quartet to be sure of its spin.", "ωB97M-V": 3.5, "PBE0-D3(BJ)": 3.43, "r²SCAN-D4": 3.47, "B2GP-PLYP-D3(BJ)": 3.54, "CCSD(T)": 3.61}, {"member": "e⁻ + ZrFCl2 → ZrCl2 + F⁻", "ωB97M-V": 3.5, "PBE0-D3(BJ)": 3.46, "r²SCAN-D4": 3.54, "B2GP-PLYP-D3(BJ)": 3.46, "CCSD(T)": 3.53}, {"member": "e⁻ + ZrFCl3 → ZrCl3 + F⁻", "ωB97M-V": 3.14, "PBE0-D3(BJ)": 3.15, "r²SCAN-D4": 3.24, "B2GP-PLYP-D3(BJ)": 3.14, "CCSD(T)": 3.18}], "agreement": {"margin": 0.05, "all methods": {"on_each_member's_sign": {"agree": 4, "disagree": 0}, "on_each_pair's_order": {"agree": 4, "disagree": 1, "too_close_to_tell": 1}}, "PBE0-D3(BJ) against ωB97M-V": {"on_each_member's_sign": {"agree": 4, "disagree": 0}, "on_each_pair's_order": {"agree": 5, "disagree": 0, "too_close_to_tell": 1}, "mean_difference": -0.015, "mean_absolute_difference_as_percent_of_the_mean_size": 1.2, "mean_absolute_difference_in_changes_between_members_as_percent_of_their_mean_size": 21.1}, "r²SCAN-D4 against ωB97M-V": {"on_each_member's_sign": {"agree": 4, "disagree": 0}, "on_each_pair's_order": {"agree": 4, "disagree": 0, "too_close_to_tell": 2}, "mean_difference": 0.075, "mean_absolute_difference_as_percent_of_the_mean_size": 2.7, "mean_absolute_difference_in_changes_between_members_as_percent_of_their_mean_size": 40.0}, "B2GP-PLYP-D3(BJ) against ωB97M-V": {"on_each_member's_sign": {"agree": 4, "disagree": 0}, "on_each_pair's_order": {"agree": 5, "disagree": 0, "too_close_to_tell": 1}, "mean_difference": -0.0175, "mean_absolute_difference_as_percent_of_the_mean_size": 1.1, "mean_absolute_difference_in_changes_between_members_as_percent_of_their_mean_size": 20.6}, "CCSD(T) against ωB97M-V": {"on_each_member's_sign": {"agree": 4, "disagree": 0}, "on_each_pair's_order": {"agree": 5, "disagree": 0, "too_close_to_tell": 1}, "mean_difference": 0.0625, "mean_absolute_difference_as_percent_of_the_mean_size": 1.9, "mean_absolute_difference_in_changes_between_members_as_percent_of_their_mean_size": 15.0}}}, {"quantity": "the threshold at 0 K of dissociative ionisation, in eV", "methods_and_checks": ["A threshold is the least energy that an electron has to bring for the parts at rest, with no barrier or resonance calculated, and a negative one means that the step gives out energy. Single points in PySCF, in a triple-zeta basis with diffuse functions (quadruple zeta for CCSD(T)), on ωB97X-D3(BJ) structures, with a shared spin–orbit shift and, unless the value is vertical, zero-point energy. A member may never have been made. Each ion has the lowest form that any start reached. Other isomers weren't searched for, and may lie lower. The check that follows covers only the members that are marked as within it. On 16 measured thresholds of dissociative ionisation (of halomethanes, three hydrides and three carbonyls), ωB97M-V is off by a mean of 0.25 eV (2.1%), which passes the limit of 3% that was set beforehand, as do its trends."], "members": [{"member": "e⁻ + ZrF → Zr⁺ + F + 2 e⁻", "note": "The methods disagree on the spin of ZrF: the quartet is lower in PBE0-D3(BJ) and r²SCAN-D4, by up to 0.18 eV. The relaxed ZrF is taken as the doublet in every method. In the reference determinant of B2GP-PLYP-D3(BJ), ZrF is a mixture of spins (⟨S²⟩ is 0.92, against 0.75 for a pure doublet), which makes B2GP-PLYP-D3(BJ) less sure. Its own record has more doubts.", "ωB97M-V": 12.92, "PBE0-D3(BJ)": 12.6, "r²SCAN-D4": 12.85, "B2GP-PLYP-D3(BJ)": 12.82, "CCSD(T)": 13.06}, {"member": "e⁻ + ZrFCl → ZrCl⁺ + F + 2 e⁻", "ωB97M-V": 13.35, "PBE0-D3(BJ)": 13.28, "r²SCAN-D4": 13.43, "B2GP-PLYP-D3(BJ)": 13.35, "CCSD(T)": 13.43}, {"member": "e⁻ + ZrFCl2 → ZrCl2⁺ + F + 2 e⁻", "ωB97M-V": 14.03, "PBE0-D3(BJ)": 13.9, "r²SCAN-D4": 14.03, "B2GP-PLYP-D3(BJ)": 14.05, "CCSD(T)": 14.13}, {"member": "e⁻ + ZrFCl3 → ZrCl3⁺ + F + 2 e⁻", "ωB97M-V": 14.36, "PBE0-D3(BJ)": 14.18, "r²SCAN-D4": 14.3, "B2GP-PLYP-D3(BJ)": 14.33, "CCSD(T)": 14.41}], "agreement": {"margin": 0.05, "all methods": {"on_each_member's_sign": {"agree": 4, "disagree": 0}, "on_each_pair's_order": {"agree": 6, "disagree": 0}}, "PBE0-D3(BJ) against ωB97M-V": {"on_each_member's_sign": {"agree": 4, "disagree": 0}, "on_each_pair's_order": {"agree": 6, "disagree": 0}, "mean_difference": -0.175, "mean_absolute_difference_as_percent_of_the_mean_size": 1.3, "mean_absolute_difference_in_changes_between_members_as_percent_of_their_mean_size": 16.0}, "r²SCAN-D4 against ωB97M-V": {"on_each_member's_sign": {"agree": 4, "disagree": 0}, "on_each_pair's_order": {"agree": 6, "disagree": 0}, "mean_difference": -0.0125, "mean_absolute_difference_as_percent_of_the_mean_size": 0.4, "mean_absolute_difference_in_changes_between_members_as_percent_of_their_mean_size": 10.2}, "B2GP-PLYP-D3(BJ) against ωB97M-V": {"on_each_member's_sign": {"agree": 4, "disagree": 0}, "on_each_pair's_order": {"agree": 6, "disagree": 0}, "mean_difference": -0.0275, "mean_absolute_difference_as_percent_of_the_mean_size": 0.3, "mean_absolute_difference_in_changes_between_members_as_percent_of_their_mean_size": 7.8}, "CCSD(T) against ωB97M-V": {"on_each_member's_sign": {"agree": 4, "disagree": 0}, "on_each_pair's_order": {"agree": 6, "disagree": 0}, "mean_difference": 0.0925, "mean_absolute_difference_as_percent_of_the_mean_size": 0.7, "mean_absolute_difference_in_changes_between_members_as_percent_of_their_mean_size": 5.8}}}, {"quantity": "the threshold at 0 K of dissociative attachment, with the electron on what remains, in eV", "methods_and_checks": ["A threshold is the least energy that an electron has to bring for the parts at rest, with no barrier or resonance calculated, and a negative one means that the step gives out energy. Single points in PySCF, in a triple-zeta basis with diffuse functions (quadruple zeta for CCSD(T)), on ωB97X-D3(BJ) structures, with a shared spin–orbit shift and, unless the value is vertical, zero-point energy. A member may never have been made. Each ion has the lowest form that any start reached. Other isomers weren't searched for, and may lie lower. Thresholds of attachment aren't checked against measurements."], "members": [{"member": "e⁻ + ZrF → Zr⁻ + F", "note": "The methods disagree on the spin of ZrF: the quartet is lower in PBE0-D3(BJ) and r²SCAN-D4, by up to 0.18 eV. The relaxed ZrF is taken as the doublet in every method. In the reference determinant of B2GP-PLYP-D3(BJ), ZrF is a mixture of spins (⟨S²⟩ is 0.92, against 0.75 for a pure doublet), which makes B2GP-PLYP-D3(BJ) less sure. Its own record has more doubts.", "ωB97M-V": 6.07, "PBE0-D3(BJ)": 5.67, "r²SCAN-D4": 5.82, "B2GP-PLYP-D3(BJ)": 6.11, "CCSD(T)": 6.12}, {"member": "e⁻ + ZrFCl → ZrCl⁻ + F", "note": "In the reference determinant of B2GP-PLYP-D3(BJ), ZrCl⁻ is a mixture of spins (⟨S²⟩ is 2.22, against 2.00 for a pure triplet), which makes B2GP-PLYP-D3(BJ) less sure.", "ωB97M-V": 5.7, "PBE0-D3(BJ)": 5.71, "r²SCAN-D4": 5.86, "B2GP-PLYP-D3(BJ)": 5.81, "CCSD(T)": 5.66}, {"member": "e⁻ + ZrFCl2 → ZrCl2⁻ + F", "ωB97M-V": 5.28, "PBE0-D3(BJ)": 5.41, "r²SCAN-D4": 5.5, "B2GP-PLYP-D3(BJ)": 5.35, "CCSD(T)": 5.29}, {"member": "e⁻ + ZrFCl3 → ZrCl3⁻ + F", "note": "The methods disagree on the spin of ZrCl3⁻: the triplet is lower in PBE0-D3(BJ), by up to 0.02 eV. The relaxed ZrCl3⁻ is taken as the singlet in every method. In the reference determinant of B2GP-PLYP-D3(BJ), ZrCl3⁻ is a mixture of spins (⟨S²⟩ is 0.62, against 0.00 for a pure singlet), which makes B2GP-PLYP-D3(BJ) less sure.", "ωB97M-V": 5.06, "PBE0-D3(BJ)": 5.08, "r²SCAN-D4": 5.25, "B2GP-PLYP-D3(BJ)": 5.2, "CCSD(T)": 5.07}], "agreement": {"margin": 0.05, "all methods": {"on_each_member's_sign": {"agree": 4, "disagree": 0}, "on_each_pair's_order": {"agree": 5, "disagree": 0, "too_close_to_tell": 1}}, "PBE0-D3(BJ) against ωB97M-V": {"on_each_member's_sign": {"agree": 4, "disagree": 0}, "on_each_pair's_order": {"agree": 5, "disagree": 0, "too_close_to_tell": 1}, "mean_difference": -0.06, "mean_absolute_difference_as_percent_of_the_mean_size": 2.5, "mean_absolute_difference_in_changes_between_members_as_percent_of_their_mean_size": 46.4}, "r²SCAN-D4 against ωB97M-V": {"on_each_member's_sign": {"agree": 4, "disagree": 0}, "on_each_pair's_order": {"agree": 5, "disagree": 0, "too_close_to_tell": 1}, "mean_difference": 0.08, "mean_absolute_difference_as_percent_of_the_mean_size": 3.7, "mean_absolute_difference_in_changes_between_members_as_percent_of_their_mean_size": 41.7}, "B2GP-PLYP-D3(BJ) against ωB97M-V": {"on_each_member's_sign": {"agree": 4, "disagree": 0}, "on_each_pair's_order": {"agree": 6, "disagree": 0}, "mean_difference": 0.09, "mean_absolute_difference_as_percent_of_the_mean_size": 1.6, "mean_absolute_difference_in_changes_between_members_as_percent_of_their_mean_size": 9.9}, "CCSD(T) against ωB97M-V": {"on_each_member's_sign": {"agree": 4, "disagree": 0}, "on_each_pair's_order": {"agree": 6, "disagree": 0}, "mean_difference": 0.0075, "mean_absolute_difference_as_percent_of_the_mean_size": 0.5, "mean_absolute_difference_in_changes_between_members_as_percent_of_their_mean_size": 7.8}}}]}